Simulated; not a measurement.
{"formula": "Li6MnBr8", "space_group": "Fm-3m", "property": "altermagnetism and spin splitting", "method": {"name": "r²SCAN+U (U = 1.7 eV on Mn)", "program": "dft", "known_error": "Its classing of a given order agreed with a second analysis for all 137 antiferromagnets in our tests, so it is as sure as the calculated order and structure."}, "notes": ["The remaining notes are on the crystal's structure and ground state.", "In our tests on five chlorides and bromides, the gap in r²SCAN with a U was up to 1.5 eV too narrow.", "r²SCAN+U can choose the wrong magnetic order, or give one to a crystal that really has none."], "values": {"is_altermagnet": false, "largest_spin_moment_within_a_sphere_μB": 4.56}, "structure": {"cell": {"a": 10.996}, "sites": [["Li", "24d", 0, 0.25, 0.25], ["Mn", "4a", 0, 0, 0], ["Br", "8c", 0.25, 0.25, 0.25], ["Br", "24e", 0.2451, 0, 0]], "relaxed_in": "r²SCAN+U (U = 1.7 eV on Mn)", "starting_structure": "a calculated one, made by putting other elements into a structure from the Materials Project or the Crystallography Open Database and relaxing it with the learned potential PET-OMat"}, "ground_state": {"method": "r²SCAN+U", "program": "dft", "energy_above_hull_meV_per_atom": 5, "magnetic_order": "antiferromagnetic"}, "notes_on_the_results": {"notes": ["In the calculated order, spins are opposed in 2/3 of the Mn–Mn pairs at 7.78 Å and in none at 11.00 Å. The real crystal's pattern can be another.", "It isn't an altermagnet, since a translation takes one spin's atoms to the other's, which makes the two spins' bands the same at every k-point. None of the orders that were searched is one.", "The remaining notes are on the crystal's structure and ground state.", "The spins lie 7.8 Å or more apart and hardly couple, so they would be paramagnetic at all but the lowest temperatures."]}}